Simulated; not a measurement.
{"formula": "Sr2ScSbO6", "space_group": "P2_1/c", "property": "quasiparticle band gap", "method": {"name": "G₀W₀ from r²SCAN, without phonons or spin–orbit coupling, but for the values that name the coupling", "program": "dft", "known_error": "In our tests on 25 oxides such as SnO₂, CaO and LaAlO₃, G₀W₀ from r²SCAN missed 12 measured band gaps by 0.4 eV on average, either way, and lay 0.3 above 13 edges of absorption."}, "notes": ["For the gap with spin–orbit coupling, each band edge is moved as the coupling moves it in r²SCAN.", "Excitons absorb light below this gap: by some tens of meV in a covalent semiconductor, by up to several tenths of an eV in an oxide, and by 1 to 4 eV where molecular ions or separate groups, such as NO₂⁻ or VO₄³⁻, hold them.", "The DFT code gives the quasiparticle levels, and our own scripts extrapolate them in plane waves and k-points and interpolate them onto a denser mesh of k-points.", "Coordinates of k are in the reciprocal axes of the conventional cell."], "caution": "Some of these results are doubtful; see the notes after them.", "values": {"band_gap_eV": 6.56, "gap_type": "direct, or nearly so", "valence_top_at": "Γ", "conduction_bottom_at": "Γ", "least_direct_gap_eV": 6.56, "numerical_error_eV": 0.06, "quasiparticle_weight_at_valence_top": 0.78, "quasiparticle_weight_at_conduction_bottom": 0.83, "gap_between_the_same_states_in_r²SCAN_eV": 4.9, "gap_between_the_same_states_with_bare_exchange_eV": 14.7, "band_gap_with_spin_orbit_eV": 6.57, "least_direct_gap_with_spin_orbit_eV": 6.57}, "structure": {"cell": {"a": 5.7, "b": 5.689, "c": 9.848, "beta": 125.3}, "sites": [["Sr", "4e", 0.254, 0.0167, 0.7503], ["Sc", "2a", 0, 0, 0], ["Sb", "2d", 0.5, 0, 0.5], ["O", "4e", 0.2001, 0.0074, 0.2568], ["O", "4e", 0.2641, 0.7212, 0.0296], ["O", "4e", 0.3098, 0.2333, 0.0297]], "relaxed_in": "r²SCAN", "starting_structure": "a calculated one from the Materials Project"}, "ground_state": {"method": "r²SCAN", "program": "dft", "energy_above_hull_meV_per_atom": 0, "band_gap_eV": 4.54, "band_gap_with_spin_orbit_eV": 4.54, "magnetic_order": "none"}, "notes_on_the_results": {"notes": ["Other k-points, in another valley or along a flat band, lie so near an edge in energy that whether the gap is direct is too close to tell. Taken at face value, the valence band is about as high at the zone-boundary point k = (0.5, 0.5, −0.5) as at Γ.", "G₀W₀ changes the order of the bands at the bottom's k-point: another state there starts 0.36 eV lower in r²SCAN, but G₀W₀ lifts it further.", "On 24 k-points, with the screening and the empty bands cut off at 100 eV, G₀W₀'s gap is an unconverged 6.36 eV. Extrapolating the mesh, from 8 and 24 points, changes that by −0.01 eV. Extrapolating the basis, by runs with harder PAW files and cutoffs of up to 260 eV on a coarser mesh, and by a remainder that is fitted to higher cutoffs in small cells, changes it by +0.22 eV. The numerical error is about ±0.06 eV, mostly from the basis.", "Spin–orbit coupling changes r²SCAN's gap by under 0.02 eV."]}, "run_times": {"this_property": ["G₀W₀@r²SCAN quasiparticle energies with their ground state, 4 runs (20 atoms): from 8 s (2 k-points, 674 bands, 100 eV screening cutoff) to 28 s (2 k-points, 1,342 bands, 165 eV screening cutoff) on 4 vCPUs (AMD EPYC), summing to 70 s.", "G₀W₀@r²SCAN quasiparticle energies with their ground state, 2 runs (20 atoms): 19 s (24 k-points, 674 bands, 100 eV screening cutoff) and 53 s (2 k-points, 2,569 bands, 260 eV screening cutoff) on 16 vCPUs (AMD EPYC).", "r²SCAN single point with band energies (20 atoms, 36 k-points, bands at 8 k-points): 12 s on 4 vCPUs (Intel Xeon 6975P-C).", "r²SCAN+SOC single point with band energies (20 atoms, 36 k-points, with a search for the band edges over many further k-points): 3 s on one H100 GPU.", "Together these used 25 vCPU-minutes and 3 s of an H100."]}}